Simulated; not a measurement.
{"formula": "Ta12NbO33", "space_group": "C2", "property": "magnetic moments under pressure", "method": {"name": "r²SCAN, from cells of slightly less and more volume with the shape and atoms relaxed, at 0 K", "program": "dft", "known_error": "In our tests of r²SCAN on three strongly magnetic metals, the net moment's fall with pressure was within 12% of the measured one in two of them, but three times too small in YFe₂, and in 29 crystals whose d ln m/d ln V was 1 or more, another meta-GGA found no magnetic order in half, and typically differed by a factor of two in the rest."}, "notes": ["The values leave out spin–orbit coupling.", "The remaining notes are on the crystal's structure and ground state.", "Without a U, r²SCAN can turn an insulating oxide or halide with moments into a metal.", "r²SCAN can give a metal moments that are too large, or that the real one lacks, and can choose the wrong order."], "caution": "Some of these results are doubtful; see the notes after them.", "values": {"log_moment_slope_with_log_volume": null, "hydrostatic_bulk_modulus_GPa": 187}, "structure": {"cell": {"a": 22.361, "b": 3.836, "c": 17.788, "beta": 123.51}, "sites": [["Ta", "4c", 0.0377, 0.0048, 0.2887], ["Ta", "4c", 0.0846, 1, 0.6229], ["Ta", "4c", 0.1287, 0.5086, 0.2269], ["Ta", "4c", 0.1302, 0.9904, 0.9553], ["Ta", "4c", 0.2046, 1.0023, 0.5312], ["Ta", "4c", 0.2489, 0.4944, 0.134], ["Nb", "2a", 0, 0.2505, 0], ["O", "2b", 0, -0.0005, 0.5], ["O", "4c", 0.0235, 1.0029, 0.6729], ["O", "4c", 0.036, 0.5078, 0.1038], ["O", "4c", 0.0478, -0.001, 0.8423], ["O", "4c", 0.0516, 0.5043, 0.2727], ["O", "4c", 0.075, 0.9915, 0.0142], ["O", "4c", 0.083, 0.5001, 0.621], ["O", "4c", 0.108, 0.0061, 0.234], ["O", "4c", 0.1235, 0.0033, 0.4061], ["O", "4c", 0.1485, 1.0012, 0.5772], ["O", "4c", 0.151, 0.4931, 0.9913], ["O", "4c", 0.1723, 0.9967, 0.7493], ["O", "4c", 0.1821, 0.4998, 0.1771], ["O", "4c", 0.1957, 0.9954, 0.9185], ["O", "4c", 0.2061, 0.5041, 0.3491], ["O", "4c", 0.2221, 0.5027, 0.5198], ["O", "4c", 0.2254, 0.9948, 0.1025]], "relaxed_in": "r²SCAN", "starting_structure": "a guess, made by putting other elements into another crystal's structure, and relaxing or resizing it with learned potentials"}, "ground_state": {"method": "r²SCAN", "program": "dft", "energy_above_hull_meV_per_atom": 25, "magnetic_order": "ferromagnetic", "kind_of_order_is_decided_in_this_method": false}, "notes_on_the_results": {"notes": ["With 2% less and more volume (steps of 0.02 in ln V), and the shape and atoms relaxed, in the same magnetic order, the pressure changes by +3.85 and −3.63 GPa, which is a bulk modulus of 187 GPa. Each 1% of volume changes a by 0.38%, b by 0.26% and c by 0.37%, and the angles too.", "The moments are too weak for a slope, at 0.029 μB per atom. From the squeezed cell to the stretched one, the integral of the spin density's size is 0.029, 0.029 and 0.030 μB per atom.", "Its elastic constants didn't settle whether the structure is mechanically stable, and these results are for it with its symmetry kept.", "The remaining notes are on the crystal's structure and ground state.", "The magnetic order is undecided, since the lowest states are too close to rank with confidence.", "The ground state's Fermi level lies about 0.4 eV below a gap of about 2.8 eV, with 1 hole between them for every 46 atoms. A functional without exact exchange, or a high symmetry, can spread out a carrier that the real crystal traps."]}, "run_times": {"this_property": ["r²SCAN relaxation in a fixed cell, 9 runs (46 atoms, 180 k-points, spin-polarised): from 11 min (5 steps) to 22 min (10 steps) on 16 vCPUs (AMD EPYC), summing to 2.6 h."]}}